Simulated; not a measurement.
{"formula": "Ba2ThUS6", "space_group": "P2_1/c", "property": "electric field gradients and quadrupole couplings", "method": {"name": "r²SCAN+rVV10", "program": "dft", "known_error": "In our tests on 74 crystals, none a known magnet or with a U, 83 quadrupole couplings lay typically 10% from the measured ones, but small ones can be far off, and in four salts with nearly degenerate d orbitals Fe's Mössbauer splittings were mostly 1.6 to 3 times too large."}, "notes": ["The gradients are for atoms at rest. Vzz is the tensor's principal value of largest size. A coupling is the size of eQVzz/h, for the isotope's tabulated quadrupole moment Q (Stone, IAEA, INDC(NDS)-0833, 2021). A site's number counts its element's sites in the structure's order.", "Spin–orbit coupling is left out, which can move the gradients at and beside Th and U. In our tests it moved some heavy elements' by next to nothing, and Bi's in Bi₂Se₃ by over half.", "We haven't compared a gradient at Th with measurement, so the known error doesn't cover it.", "The gradients are those of the magnetic state, whose order, uneven filling of the orbitals or slight distortion can give a site a gradient or an asymmetry that the structure's symmetry forbids. Where it makes a site's atoms differ, the largest is given. An NQR line leaves out the hyperfine field of that order, which would split it.", "The remaining notes are on the crystal's structure and ground state.", "A partly filled 5f shell has several states in r²SCAN, and a calculation can end in one that is up to 0.1 eV per atom above the lowest, with another gap and another ranking of the magnetic orders.", "The ground state's moments on uranium are the spins alone, without the orbital moments that spin–orbit coupling brings. The real moments on uranium, and their order, may be quite different, or they may vanish.", "r²SCAN puts the filled 5f levels of uranium too high and the empty ones too low, so the real gap may be much wider than r²SCAN's.", "With spin–orbit coupling a gap in r²SCAN+rVV10 is usually too narrow, so it needn't be nearer the real one than the gap without.", "r²SCAN+rVV10 can choose the wrong magnetic order, or give one to a crystal that really has none."], "caution": "Some of these results are doubtful; see the notes after them.", "structure": {"cell": {"a": 7.252, "b": 7.61, "c": 12.705, "beta": 124.62}, "sites": [["Ba", "4e", 0.2706, 0.067, 0.7505], ["Th", "2a", 0, 0, 0], ["U", "2d", 0.5, 0, 0.5], ["S", "4e", 0.155, 0.0289, 0.2534], ["S", "4e", 0.2526, 0.698, 0.0517], ["S", "4e", 0.3576, 0.2023, 0.0509]], "relaxed_in": "r²SCAN+rVV10", "starting_structure": "a calculated one from the Alexandria database"}, "values": {"sites": {"Ba": {"Vzz_1e21_V_per_m2": -5.0, "asymmetry": 0.15, "isotope": "137Ba", "quadrupole_coupling_size_MHz": 28.5, "highest_NQR_line_MHz": 14.3}, "Th": {"Vzz_1e21_V_per_m2": -4.32, "asymmetry": 0.9, "isotope": "229Th", "quadrupole_coupling_size_MHz": 325, "highest_NQR_line_MHz": 87.3}, "U": {"Vzz_1e21_V_per_m2": null}, "S1": {"Vzz_1e21_V_per_m2": 0.8, "asymmetry": 0.98, "isotope": "33S", "quadrupole_coupling_size_MHz": 1.34, "highest_NQR_line_MHz": 0.771}, "S2": {"Vzz_1e21_V_per_m2": 1.86, "asymmetry": 0.19, "Vzz_axis": "at 88° to its shortest bond (to U)", "isotope": "33S", "quadrupole_coupling_size_MHz": 3.12, "highest_NQR_line_MHz": 1.57}, "S3": {"Vzz_1e21_V_per_m2": 1.9, "asymmetry": 0.95, "Vzz_axis": "at 89° to its shortest bond (to U)", "isotope": "33S", "quadrupole_coupling_size_MHz": 3.19, "highest_NQR_line_MHz": 1.82}}}, "ground_state": {"method": "r²SCAN+rVV10", "program": "dft", "energy_above_hull_meV_per_atom": 37, "magnetic_order": "ferromagnetic", "kind_of_order_is_decided_in_this_method": false}, "notes_on_the_results": {"notes": ["In 10²¹ V/m², Vzz comes out as +10.5 (asymmetry 0.62) at U. That isn't given as a value, since the f shell may be partly filled, and this calculation can't be relied on for which of its orbitals are filled.", "By Löwdin's projections, S1's p orbital along the axis of Vzz holds 1.57 electrons, and the two across it 1.55 each on average; S2's p orbital along the axis of Vzz holds 1.58 electrons, and the two across it 1.55 each on average; S3's p orbital along the axis of Vzz holds 1.58 electrons, and the two across it 1.56 each on average. These counts move charge from anions to cations, so they compare only between sites with like neighbours, and to about 0.03 electron. In our tests an imbalance of under 0.2 electron followed the gradient poorly.", "Where the asymmetry is near 1, Vzz's sign and axis say little.", "The remaining notes are on the crystal's structure and ground state.", "The magnetic order is undecided, since the lowest states are too close to rank with confidence. The spins lie 7.3 Å or more apart and hardly couple, so they would be paramagnetic at all but the lowest temperatures.", "The gap depends on the order: in r²SCAN+rVV10 and on the same k-points, another state, with opposed spins and no net moment, has a gap that is 0.09 eV wider."]}, "run_times": {"this_property": ["r²SCAN+rVV10 single point with electric field gradients (20 atoms, 80 k-points, spin-polarised): 3.1 min on 16 vCPUs (AMD EPYC).", "r²SCAN+rVV10 single point (20 atoms, 80 k-points, spin-polarised): 7.5 min on 16 vCPUs (Intel Xeon).", "Together these used 2.8 vCPU-hours."]}}